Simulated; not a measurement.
{"formula": "NaVF3", "space_group": "Pnma", "property": "orbital make-up of the electronic states", "method": {"name": "r²SCAN+U (U = 1 eV on V), with Löwdin's projections of the states", "program": "our DFT code", "known_error": "In our tests on eleven compounds of Cr to Ni, VASP's U, which acts on other orbitals than our DFT code's, gave the d states 1 to 9 points more of the valence edge, in one made the lowest empty state another band's, and moved the d states' centre up by up to 0.4 eV and the anion's p down by up to 0.6 in the five where those were compared, while another choice of orbitals often changes a share by 10 to 60% of itself."}, "notes": ["Our DFT code projects the states on free atoms' orbitals, made orthogonal by Löwdin's method, and our own script averages over energy, so counts and shares are approximate.", "A shell's centre is the mean energy of the middle 80% of its filled states, over all its element's atoms, and its marks are the means around their 10% and 90% points. Its count includes its share of the bonds, so a formally empty shell has one too.", "What a shell has below the lowest energy that is counted, as in the 2s bands of N, O and F, is left out, so its count can be short.", "Energies are from the valence-band top, and states are counted down to −12 eV. A shell may have gaps between its marks, so its centre is a mean and needn't be a level. Weight in a distant band can pull a mark far out, and the centre too.", "The U lowers the filled states of the shell that it acts on and raises the empty ones, so these figures depend on its size.", "The shares of the highest filled and the lowest empty state are means over any states that are degenerate with them. Those within 0.3 eV can differ, since a flatter band nearby can outweigh that state.", "The remaining notes are on the crystal's structure and ground state.", "In our tests on five chlorides and bromides, the gap in r²SCAN with a U was up to 1.5 eV too narrow. We have tested no fluoride, whose gap may be several eV too narrow.", "r²SCAN+U can choose the wrong magnetic order, or give one to a crystal that really has none."], "caution": "Some of these results are doubtful; see the notes after them.", "structure": {"cell": {"a": 5.692, "b": 7.844, "c": 5.451}, "sites": [["Na", "4c", 0.0613, 0.25, 0.4822], ["V", "4a", 0, 0, 0], ["F", "4c", 0.4481, 0.25, 0.6193], ["F", "8d", 0.196, 0.5625, 0.6912]], "relaxed_in": "r²SCAN+U (U = 1 eV on V)", "starting_structure": "a calculated one from the Alexandria database"}, "values": {"filled_shells": {"V 3d": {"electrons_per_atom": 3.4, "centre_eV": -0.76, "lower_mark_eV": -6.7, "upper_mark_eV": 0.0}, "F 2p": {"electrons_per_atom": 5.7, "centre_eV": -6.25, "lower_mark_eV": -7.3, "upper_mark_eV": -5.4}}, "shares_within_0.3_eV_of_the_valence_band_top_percent": {"V 3d": 92, "F 2p": 7, "the rest": 1}, "shares_within_0.3_eV_of_the_conduction_band_bottom_percent": {"F 2p": 1, "V 3d": 1, "the rest": 98}, "shares_of_the_highest_filled_state_percent": {"V 3d": 92, "F 2p": 8, "the rest": 1}, "shares_of_the_lowest_empty_state_percent": {"the rest": 100}}, "ground_state": {"method": "r²SCAN+U", "program": "our DFT code", "energy_above_hull_meV_per_atom": 0, "magnetic_order": "antiferromagnetic"}, "notes_on_the_results": {"notes": ["The rest of the states lies in shells that aren't named, such as most elements' outer s, or in no orbital, as between the atoms. At the conduction-band bottom it is so large that the named shells are a poor description. Most metals' empty p shells aren't projected on, so their neighbours' counts and shares take in part of that weight.", "The remaining notes are on the crystal's structure and ground state.", "In rougher runs, whose k-points may differ, another magnetic order lies only 2.2 meV per V above the one that is given, and has a gap in r²SCAN+U that is about 0.3 eV narrower."]}, "run_times": {"this_property": ["Our DFT code, r²SCAN+U single point with density of states (20 atoms, 100 k-points, 700-point k-mesh for the density of states, spin-polarised): 1.8 min on 16 vCPUs (Intel Xeon)."]}}